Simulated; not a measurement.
{"property": "XPS core-level shifts at a defect", "host": "wurtzite GaN", "formula": "GaN", "space_group": "P6_3mc", "defect": "B on a site of Ga next to Sn on a site of Ga", "symbol": "B_Ga–Sn_Ga(+1)", "charge": 1, "series": ["Core-level shifts of B in wurtzite GaN", "Core-level shifts of Sn in wurtzite GaN", "Core-level shifts of the host's atoms around a guest on a site of Ga next to Sn on a site of Ga in wurtzite GaN"], "method": "Every value is calculated by DFT, and not measured, in the plane-wave PAW program VASP 6.6.1. The cell has 156 sites, on a lattice from r²SCAN in our DFT code, with one mean-value k-point, a cutoff of 410 eV, a finer grid for the density than usual and the PAW files B_GW, Ga_d_GW, N and Sn_d. The start is the lowest state of this charge in an earlier search of many sites, shapes and spins, in r²SCAN and HSE06. Its relaxation is in the meta-GGA r²SCAN, as a closed shell. That state's bonds, charges and core levels are used to choose at most three atoms, within 5.5 Å of the defect. On that structure, r²SCAN, the screened hybrid HSE06 and the GGA PBEsol give each one's binding energy as the difference of two total energies (ΔSCF), without and with a whole core hole. Its electron leaves the cell, the valence electrons relax, and the atoms and the other core electrons are held. The hole has no spin, and there is no spin–orbit coupling. Such an energy holds a constant of the PAW file, so only its shift is given, from a reference in the same supercell. Our own code aligns each cell with the perfect one by its far atoms' core levels, and takes out the potential of a charged defect's images, as Kumagai and Oba's point charges (Phys. Rev. B 89, 195205) in the crystal's calculated static permittivity. Bader charges are from critic2, with the smooth valence density summed in the whole density's basins, so they can differ from all-electron ones. The warm-ups start from neutral atoms' density, which in a charged cell draws a harmless warning from VASP's mixer (BRMIX).", "definitions": "A positive shift is to a higher binding energy. It's that between two peaks of one sample, with one Fermi level, in the limit of few defects. A defect that moves the Fermi level also moves all the peaks together, which isn't counted. A charged defect's own potential is counted, with no screening by free carriers or by a nearby defect of the other sign. The initial-state part is from the Kohn–Sham core level in the ground state, and the screening part is the rest, which is negative where the electrons screen the hole better than at the reference. The final state is the one that an SCF with a closed shell reached, and there are no satellites, widths or intensities. Few atoms lie beside a dilute defect, so a shift doesn't show that its peak could be seen. A small v is a vacancy.", "lab_check": "This method missed its lab check, whose mark was a mean miss of 25%. On 36 shifts of a host's atom with one or two known bonds changed, r²SCAN's mean miss was 0.63 eV, or 56% of the measured shifts' mean size (59% in HSE06 and 52% in PBEsol). Of the 34 that were measured at 0.3 eV or more, it gave 33 the right sign and 1 almost no shift, but it gave the smaller shift of Si–H in silicon the wrong sign. All are lines of O, C, Si, Ge or As, so no metal's line was checked, and none was measured at a lone defect in a bulk crystal. They are of the same bond at a surface, at an interface or in a film, where its strain, screening and charge differ. Our shift was too large in 13 of the 14 where our defect was charged (mostly O–H), and too small in 15 of the 22 where it was neutral. On 6 shifts between two forms of a guest, mostly in heavily doped or implanted samples, r²SCAN's mean miss was 2.55 eV (89%), with every sign right. Most of that miss is from two shifts in SiO₂ between forms of opposite charge, which it made about 2.5 times too large.", "known_error": "In our tests in r²SCAN, a cell about twice as large moved 35 shifts at 16 charged defects by a mean 0.02 eV (1.5% of their mean size) and at most 0.08, and 12 shifts at 6 neutral ones by a mean 0.04 eV (6%) and at most 0.15, at a deep defect in silicon. A cutoff of 600 eV with harder PAW files for the light elements moved 20 shifts by a mean 0.01 eV (0.7%). Like atoms' core levels in the perfect cells differ by up to 0.04 eV, and mostly by under 0.01, so a shift of under 0.1 eV means little. Searching 61 defects again, with three times the random moves, found a lower state at 7 of their 183 stable charges (4%).", "notes": ["In our test on one pair of gas molecules, the frozen core of this PAW file for B made the B 1s shift 7% larger than all-electron ΔSCF's in PySCF."], "lines": [{"line": "B 1s", "atom": "B1", "which": "the defect's own B", "neighbours_in_r²SCAN": "4 N at 1.63 to 1.69 Å", "Bader_charge_in_r²SCAN_e": 2.18, "against": "the line of B_Ga(0) in the same crystal", "shift_eV": {"r²SCAN": 0.45, "HSE06": 0.46, "PBEsol": 0.44}, "agreement_between_methods": "The three methods agree on the sign. They span 0.02 eV, or 4% of their mean size.", "parts_in_r²SCAN_eV": {"initial_state": 0.44, "screening": 0.01}, "alignment_and_images_included_in_r²SCAN_eV": 0.41, "reference_sites_in_r²SCAN": [{"neighbours": "4 N at 1.66 to 1.68 Å", "Bader_charge_e": 2.17}]}, {"line": "Sn 3d", "atom": "Sn2", "which": "the defect's own Sn", "neighbours_in_r²SCAN": "4 N at 2.04 to 2.08 Å", "Bader_charge_in_r²SCAN_e": 1.99, "against": "the line of Sn_Ga(+1) in the same crystal", "shift_eV": {"r²SCAN": 0.0, "HSE06": 0.0, "PBEsol": 0.0}, "agreement_between_methods": "The three methods agree that it's within 0.1 eV of zero. They span 0.00 eV.", "parts_in_r²SCAN_eV": {"initial_state": 0.02, "screening": -0.02}, "alignment_and_images_included_in_r²SCAN_eV": -0.07, "reference_sites_in_r²SCAN": [{"neighbours": "4 N at 2.04 to 2.05 Å", "Bader_charge_e": 2.0}]}, {"line": "N 1s", "atom": "N6", "which": "the N whose bonds the defect changes most, or one of several such, which is on or near a site of its own, 1.7 Å from the nearest part of the defect", "neighbours_in_r²SCAN": "1 B at 1.69 Å, 2 Ga at 2.02 to 2.03 Å and 1 Sn at 2.08 Å", "Bader_charge_in_r²SCAN_e": -1.68, "against": "the line of N in the perfect crystal", "shift_eV": {"r²SCAN": 0.88, "HSE06": 0.93, "PBEsol": 0.86}, "agreement_between_methods": "The three methods agree on the sign. They span 0.07 eV, or 8% of their mean size.", "parts_in_r²SCAN_eV": {"initial_state": 1.01, "screening": -0.13}, "alignment_and_images_included_in_r²SCAN_eV": 0.36, "reference_sites_in_r²SCAN": [{"neighbours": "4 Ga at 1.95 Å", "Bader_charge_e": -1.61}]}], "structure_in_r²SCAN": {"shape": "One B lies on a 4-fold site of Ga, with 4 N at 1.63 to 1.69 Å. One Sn lies on a 4-fold site of Ga, with 4 N at 2.04 to 2.08 Å. Those two atoms are 3.16 Å apart.", "largest_force_eV_per_Å": 0.02, "triplet_above_the_closed_shell_at_this_structure_and_k_point_eV": 3.05, "nearest_and_most_shifted_atoms": {"columns": "atom, x, y and z (Å from the defect's middle), Bader charge (e), and initial-state shift (eV; B 1s, Ga 2p, N 1s and Sn 3d) from its own site in the perfect crystal, or for one of the defect's own atoms from its reference", "rows": ["B1 -0.786 -1.368 0.014 +2.18 +0.44", "Sn2 0.786 1.368 -0.014 +1.99 +0.02", "N3 -2.121 -2.121 -0.537 -1.74 +0.54", "N4 0.590 -2.104 -0.540 -1.73 +0.62", "N5 -0.764 -1.322 1.682 -1.73 +0.56", "N6 -0.844 0.215 -0.580 -1.68 +1.01", "N7 2.498 0.473 -0.664 -1.60 +0.72", "N8 0.827 1.434 2.037 -1.60 +0.75", "N9 0.812 3.323 -0.660 -1.59 +0.82", "Ga10 -2.301 -4.033 0.018 +1.61 +0.33", "Ga11 -2.326 -2.227 2.532 +1.61 +0.33", "Ga12 0.777 -4.027 0.014 +1.60 +0.36", "Ga13 -3.871 -1.313 0.014 +1.61 +0.36", "Ga14 -2.312 -2.221 -2.532 +1.61 +0.36", "Ga15 0.795 -2.225 2.531 +1.61 +0.36", "Ga16 0.777 -2.219 -2.536 +1.61 +0.38", "Ga17 2.362 -1.359 0.013 +1.60 +0.54"]}, "references": {"B_Ga(0)": "One B lies on a 4-fold site of Ga, with 4 N at 1.66 to 1.68 Å.", "Sn_Ga(+1)": "One Sn lies on a 4-fold site of Ga, with 4 N at 2.04 to 2.05 Å."}, "primitive_cell_Å": ["3.1839 0.0000 0.0000", "-1.5920 2.7574 0.0000", "0.0000 0.0000 5.1846"], "supercell_matrix": [[3, -1, 1], [-2, -3, 2], [1, -2, -2]], "nearest_image_Å": 12.6}, "run_times": ["r²SCAN relaxation in VASP, with core levels and a triplet's single point, 3 runs (156 atoms): 773 to 1,055 s each on 16 vCPUs (AMD EPYC).", "r²SCAN relaxation of the perfect cell in VASP, with core levels (156 atoms): 701 s on 16 vCPUs (AMD EPYC).", "r²SCAN single point in VASP, and its Bader charges in critic2, 4 runs (156 atoms): 518 to 792 s each on 16 vCPUs (AMD EPYC, Intel Xeon).", "r²SCAN single points without a core hole and with each, in VASP, from a semilocal warm-up, 4 runs (156 atoms): 958 to 2,161 s each on 16 vCPUs (AMD EPYC).", "HSE06 single point without a core hole, in VASP, from a semilocal warm-up, 4 runs (156 atoms): 1,864 to 3,015 s each on 16 vCPUs (AMD EPYC).", "HSE06 single point with a core hole, in VASP, from a semilocal warm-up, 6 runs (156 atoms): 1,786 to 2,748 s each on 16 vCPUs (AMD EPYC, Intel Xeon).", "PBEsol single points without a core hole and with each, in VASP, from a semilocal warm-up, 4 runs (156 atoms): 486 to 1,003 s each on 16 vCPUs (AMD EPYC).", "PBEsol single point without a core hole, in VASP, from a semilocal warm-up (156 atoms): 181 s on 16 vCPUs (Intel Xeon)."]}